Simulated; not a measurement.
{"formula": "GeP4", "space_group": "P2_1/c", "property": "relaxed structure and formation energy", "method": {"name": "r²SCAN", "program": "dft", "known_error": "On compounds other than oxides and halides in our tests, it missed measured formation enthalpies by 0.06 eV per atom and volumes by 1.6% on average. Its competing phases and elements may have used any of our builds. Put on one zero, their energies agreed within 0.13 meV per atom in nine of ten, but about one magnetic run in fifty ended in another state."}, "notes": ["A learned potential took the relaxation's first steps, and DFT finished it. No distortion of lower symmetry was looked for, except any that an order of spins or orbitals brings, so the crystal may be unstable against one.", "The hull is built from a list of measured and predicted phases of these elements, in the same method. Most of those were relaxed by a learned potential and then loosely by DFT, which in a few left the potential's cell as it was.", "The states at the Fermi level are averaged over about 0.1 eV.", "A label such as P1 counts that element's sites, in the structure's order.", "The formation energy is relative to diamond Ge and black P (measured enthalpies usually start from red P or else from white P, which lies higher).", "Our list of phases has no other structure of this formula, so none was compared."], "structure": {"cell": {"a": 5.296, "b": 4.782, "c": 7.869, "beta": 97.57}, "sites": [["Ge", "2a", 0, 0, 0], ["P", "4e", 0.2528, 0.2066, 0.7544], ["P", "4e", 0.4, 0.6183, 0.0976]], "relaxed_in": "r²SCAN", "before_relaxation": {"source": "a calculated one from the Alexandria database", "space_group": "P2_1/c", "cell": {"a": 5.269, "b": 4.803, "c": 7.931, "beta": 96.72}, "sites": [["Ge", "2a", 0, 0, 0], ["P", "4e", 0.2502, 0.2143, 0.7537], ["P", "4e", 0.3985, 0.6167, 0.0989]]}}, "values": {"formation_energy_eV_per_atom": 0.135, "energy_above_hull_meV_per_atom": 145, "cohesive_energy_eV_per_atom": 3.35, "band_gap_eV": 0.0, "states_at_fermi_level_per_eV_per_atom": 0.19, "unenhanced_sommerfeld_coefficient_mJ_per_K2_per_mol_of_atoms": 0.44, "density_g_per_cm3": 3.3, "volume_Å3_per_atom": 19.75, "magnetic_order": "none", "dimensions_of_bonding": 3, "is_polar": false, "nearest_neighbours_Å": {"P–P": 2.19, "Ge–P": 2.66}, "neighbours": {"Ge": "6 P (2 at 2.66, 2 at 2.68 and 2 at 2.82 Å) [GeP₆ octahedron, angles 81 to 99°]", "P1": "2 P at 2.19 and 2.21 Å (103° apart) and 2 Ge at 2.66 and 2.68 Å", "P2": "3 P (1 at 2.19, 1 at 2.21 and 1 at 2.28 Å) and 1 Ge at 2.82 Å"}, "lowest_mixture_of_other_formulas": [{"formula": "P", "share_of_atoms": 0.6}, {"formula": "GeP", "space_group": "C2/m", "share_of_atoms": 0.4, "formation_energy_eV_per_atom": -0.024, "structure_is_from": "the Materials Project"}], "energy_above_that_mixture_meV_per_atom": 145}, "notes_on_the_results": {"notes": ["Through its 6 P, Ge shares corners with 4 Ge (Ge–P–Ge 119°).", "No moments survive from a start with parallel spins.", "It has no gap, as the valence and conduction bands overlap, by at least 0.63 eV."]}, "run_times": {"relaxation_and_ground_state": ["The learned potential PET-MAD, first guess at the structure, which DFT may not use (10 atoms): 18 s on 4 vCPUs (AMD EPYC).", "r²SCAN single point, 2 runs (10 atoms): 9 s (168 k-points, light settings) and 12 s (48 k-points, spin-polarised) on 4 vCPUs (AMD EPYC).", "r²SCAN single point, 2 runs (10 atoms): 7 s (168 k-points, spin-polarised, light settings) and 8 s (480 k-points) on 16 vCPUs (AMD EPYC).", "r²SCAN relaxation (10 atoms, 200 k-points, 7 steps): 11 s on 16 vCPUs (AMD EPYC).", "r²SCAN single point with band energies, 2 runs (10 atoms, 224 k-points): 12 s (bands at 312 k-points) and 22 s (bands at 1,096 k-points) on 16 vCPUs (AMD EPYC).", "r²SCAN single point with band energies, 2 runs (10 atoms, 224 k-points, bands at 25 k-points): 16 to 18 s each on 4 vCPUs (AMD EPYC).", "Together these used 21 vCPU-minutes."]}}